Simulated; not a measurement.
{"formula": "Al2HfO5", "space_group": "Cmcm", "property": "band gap under pressure", "method": {"name": "r²SCAN, from cells of slightly less and more volume with the shape and atoms relaxed, at 0 K", "program": "dft", "known_error": "In our tests of r²SCAN on nine mostly stiff crystals without moments, the gap's dE/d ln V was on average 1.0 eV from the measured one and its dE/dP 7 meV per GPa, though a soft crystal's error per GPa can be many times that."}, "notes": ["The slopes leave out spin–orbit coupling, which can change them.", "The remaining notes are on the crystal's structure and ground state.", "The gap in r²SCAN is typically 20 to 30% too narrow, by our tests."], "caution": "Some of these results are doubtful; see the notes after them.", "values": {"gap_slope_with_pressure_meV_per_GPa": null, "gap_slope_with_log_volume_eV": null, "least_direct_gap_slope_with_log_volume_eV": -3.99, "hydrostatic_bulk_modulus_GPa": 175}, "structure": {"cell": {"a": 3.634, "b": 9.515, "c": 10.216}, "sites": [["Al", "8f", 0, 0.1368, 0.0474], ["Hf", "4c", 0, 0.8119, 0.25], ["O", "4c", 0, 0.2224, 0.25], ["O", "8f", 0, 0.0403, 0.6127], ["O", "8f", 0, 0.3102, 0.5618]], "relaxed_in": "r²SCAN", "starting_structure": "a calculated one from the Materials Project"}, "ground_state": {"method": "r²SCAN", "program": "dft", "energy_above_hull_meV_per_atom": 96, "band_gap_eV": 5.82, "band_gap_with_spin_orbit_eV": 5.82, "magnetic_order": "none"}, "notes_on_the_results": {"notes": ["With 2% less and more volume (steps of 0.02 in ln V), and the shape and atoms relaxed, the pressure changes by +3.69 and −3.32 GPa, which is a bulk modulus of 175 GPa. Each 1% of volume changes a by 0.22%, b by 0.29% and c by 0.50%.", "The r²SCAN gap changes by +32 meV when squeezed and by −82 meV when stretched. Those make no single slope, as the bottom of the conduction bands moves to another k-point when squeezed. The squeezed side alone gives a dE/d ln V of −1.60 eV and the stretched side −4.12, and neither counts as a result.", "The least direct gap changes by +77 meV when squeezed and by −82 meV when stretched, so its dE/d ln V is −3.99 eV and its dE/dP is 22.8 meV per GPa."]}, "run_times": {"this_property": ["r²SCAN relaxation in a fixed cell, 8 runs (16 atoms, 240 k-points): from 9 s (3 steps) to 20 s (5 steps) on 16 vCPUs (AMD EPYC), summing to 1.8 min.", "r²SCAN single point with band energies, 3 runs (16 atoms, 80 k-points): from 12 s (bands at 28 k-points) to 14 s (bands at 44 k-points) on 4 vCPUs (AMD EPYC), summing to 40 s.", "Together these used 31 vCPU-minutes."]}}